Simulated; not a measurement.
{"formula": "YAlO3", "space_group": "Pnma", "property": "point defect", "of": {"defect": "Al on Y's site"}, "method": {"name": "r²SCAN supercell at one k-point, searched from several starting structures in PBEsol, corrected for its size, and set against HSE06's band edges, with the energies of the states that are stable or nearly so from a larger supercell of 200 atoms", "program": "VASP 6.6.1, with our DFT code for the band edges and the permittivity, and pydefect 0.10.1 for the correction", "known_error": "This sort of defect wasn't checked systematically, but donors' levels deeper than 0.1 eV were 0.4 eV from measured ones on average, and anion vacancies' 0.6 eV, and localised holes were up to 0.8 eV too deep; formation energies were 0.5 eV off for Schottky and Frenkel pairs, nearly all in halides, and a like calculation of neutral oxygen vacancies was 0.8 eV off; those tests had no larger supercell."}, "notes": ["Charges from +2 to −2 were calculated, in a supercell of 80 atoms whose images lie 10.4 Å apart. There, at one mean-value k-point, away from Γ, VASP relaxed 37 defect structures with PBEsol, and then, with r²SCAN, the best at each charge that the defect held. A relaxation stops, often at its first step in the second functional, once it is predicted to gain under 4 meV more in the first or 8 meV in the second, and that gain is counted. One that runs out of steps may have up to 50 meV left. The size correction (after Kumagai and Oba) uses a static permittivity of 16.2 to 17.6 by axis.", "O₂ is taken as no richer than at 1000 K and 1 bar, and all else is at 0 K.", "The remaining notes are on the crystal's structure and ground state.", "The gap in r²SCAN is typically 20 to 30% too narrow, by our tests."], "caution": "Some of these results are doubtful; see the notes after them.", "values": {"host_band_gap_eV": 7.36, "stable_charges": [2, 1, 0, -1, -2], "transition_levels": [{"charges": "+2/+1", "above_valence_band_eV": null, "below_conduction_band_eV": null}, {"charges": "+1/0", "above_valence_band_eV": 1.18, "below_conduction_band_eV": 6.18, "kind": "hole localised at the defect"}, {"charges": "0/-1", "above_valence_band_eV": 6.16, "below_conduction_band_eV": 1.2}, {"charges": "-1/-2", "above_valence_band_eV": 6.3, "below_conduction_band_eV": 1.06}], "formation_energy_with_fermi_level_at_valence_band_top_eV": {"+2": 0.81, "+1": 1.28, "0": 2.46, "-1": 8.62, "-2": 14.93}, "formation_energy_with_fermi_level_in_mid_gap_eV": 2.46, "growth_for_these_energies": {"favours_the_defect": "most", "chemical_potentials_from_elements_at_0_K_eV": {"Al": -6.84, "Y": -8.05}, "in_equilibrium_with": ["solid Y₃Al₅O₁₂ from the Materials Project"]}, "opposite_growth": {"chemical_potentials_from_elements_at_0_K_eV": {"Al": -0.19, "Y": -1.36}, "in_equilibrium_with": ["solid Y₂O₃ from the Materials Project"], "adds_to_formation_energy_eV": 0.04}, "unpaired_electrons": {"+2": 0, "+1": 1, "0": 0, "-1": 1, "-2": 0}, "capture_of_a_carrier": {"charge_before": -1, "captures": "hole", "zero_phonon_line_eV": 6.16, "relaxation_energy_eV": 1.75, "mean_phonon_energy_meV": 57, "huang_rhys_factor": 30.9, "classical_barrier_to_nonradiative_capture_eV": 2.77, "emission_peak_if_radiative_eV": 4.41, "emission_width_at_300_K_eV": 0.83}}, "structure": {"cell": {"a": 5.326, "b": 7.378, "c": 5.18}, "sites": [["Y", "4c", 0.0528, 0.25, 0.4879], ["Al", "4a", 0, 0, 0], ["O", "4c", 0.4783, 0.25, 0.584], ["O", "8d", 0.2066, 0.5443, 0.7063]], "relaxed_in": "r²SCAN", "starting_structure": "a calculated one from the Materials Project"}, "ground_state": {"method": "r²SCAN", "program": "our DFT code", "energy_above_hull_meV_per_atom": 0, "magnetic_order": "none"}, "notes_on_the_results": {"notes": ["Aligned by the mean electrostatic potential, HSE06's valence-band top lies 0.82 eV below r²SCAN's, and its conduction-band bottom 0.28 eV above r²SCAN's, whose gap is 6.27 eV with the supercell's settings. Unless it is said below, a deep level stays put while those edges move, so its depth changes by that edge's shift.", "With r²SCAN, VASP also relaxed the states that are stable or nearly so in a larger supercell, of 200 atoms whose images lie 13.8 Å apart, and corrected them likewise. That changed their energies by −0.20 eV at +2, +0.02 eV at +1 with the hole trapped, +0.03 eV at 0, −0.01 eV at −1 and −0.02 eV at −2. The results include those changes, while the structures, the relaxation that follows a capture and any other state's energy are the first cell's. Counting from the valence-band top, the first cell alone gave (+2/+1) unsettled at 0.25 eV; (+1/0) at 1.16 eV; (0/−1) at 6.20 eV; (−1/−2) at 6.31 eV.", "The level (+2/+1) isn't settled, since if the localised hole comes out too deep, it comes out too near the valence band. The crossing (+2/0) doesn't depend on that, and lies 0.82 eV above the valence-band top. At the level (+1/0) the hole is localised on a single O (one with 2 Al and 3 Y neighbours). Its energy is taken from the orbital that it empties, in the distorted cell with that orbital filled, since r²SCAN would spread it out, and moves with the valence-band top from r²SCAN to HSE06.", "At a charge of 0, it has 4 O at 1.79 to 1.88 Å, where Y had 8 O at 2.25 to 2.58 Å (of which 5 O are now 3.12 to 3.42 Å away), and lies 1.1 Å off the site. At a charge of −1, with one unpaired electron and 47% of the atoms' spin on one Al, it has 3 O at 1.92 Å, where Y had 8 O at 2.25 to 2.58 Å (of which 5 O are now 2.86 to 3.05 Å away), and lies 0.5 Å off the site. At a charge of +2, it has 6 O at 1.90 to 2.24 Å, where Y had 8 O at 2.25 to 2.58 Å (of which 2 O are now 2.78 to 3.10 Å away), and lies 0.6 Å off the site, and one O atom has moved 1.3 Å towards the defect's site, and two O have formed a bond of 1.52 Å. At a charge of −2, it has 2 O at 1.95 Å, where Y had 8 O at 2.25 to 2.58 Å (of which 6 O are now 2.79 to 3.09 Å away), and lies 0.5 Å off the site. At a charge of +1 the defect has the localised hole. 72% of its orbital is on one O. The O's 2 bonds to Al, of 1.84 Å, lengthen by 0.09 Å, and its 3 bonds to Y, of 2.21 to 2.98 Å, lengthen by between 0.00 and 0.15 Å.", "At a charge of −1 the defect can capture a hole from the valence-band top, which frees 6.16 eV. The atoms then move, by 3.4 amu^½ Å in mass-weighted distance, and give 1.75 eV to phonons, so the emission peaks at 4.41 eV. Of that relaxation, 0.44 eV is the correction for the cell's size, mostly for the ions' polarisation beyond it. The motion and its forces are only those within the cell. By the forces that set off that motion, the phonons' mean energy is 57 meV, and so the Huang–Rhys factor is 31. That makes the band 0.74 eV wide at half its height in the cold, and 0.83 eV at 300 K. The two states' parabolas cross 2.8 eV up, which is the classical barrier to capture without light. Any error in HSE06's gap passes into these energies. Stiff modes rule the phonons' mean energy, so the Huang–Rhys factor is a lower bound. The hole is taken from its band's edge, though by this method it first traps itself in this crystal, by 0.49 eV, which would lower the zero-phonon line by as much. In our tests in GaN, this method's emission peaks were 0.15 to 0.9 eV too low.", "By this method a hole also traps itself in the perfect crystal, by 0.49 eV, so no more than the rest of its depth binds it to the defect.", "These numbers aren't settled, and are only for information. Counted from the valence-band top, the runs put the level (+2/+1) at 0.47 eV.", "The charge +1 may not be stable, since its hole moves with a band edge that may lie far beyond HSE06's. The charge −1 is stable by only 0.07 eV, which is within this method's error, so it may not be stable at all. An electron that might trap itself beside it wasn't sought. This Al has its usual valence at a charge of 0, so at −2 the last electrons may be trapped on the host's atoms beside it. This Al has no valence electron left to give once the defect's charge is 0, so at +2 the further holes are on the host's atoms. Only the nearest neighbours are listed, so longer bonds may be left out. HSE06 often makes so wide a gap too narrow, by a few tenths of an eV or, in the widest, by over 2 eV, so levels may lie further from one edge or both than is given, and one just inside the true gap may be missed. The edges' error also passes into the formation energies of charged states, and of those with a shallow or localised carrier."]}, "run_times": {"this_property": ["Our DFT code, r²SCAN single point (20 atoms, 54 k-points): 7 s on 4 vCPUs (Intel Xeon 6975P-C).", "Our DFT code, HSE06 single point with band energies (20 atoms, 24 k-points, bands at 6 k-points): 25 s on 16 vCPUs (Intel Xeon 6975P-C).", "Our DFT code, r²SCAN single point with band energies (20 atoms, 96 k-points, bands at 4 k-points): 18 s on 4 vCPUs (Intel Xeon Platinum 8488C).", "Our DFT code, r²SCAN DFPT Γ-point phonons, permittivity and Born charges with their ground state (20 atoms, 54 k-points, further k-points of its own for the field's response): 4 s on one H100 GPU.", "pydefect, finite-size charge corrections, 57 runs: 2 to 4 s each on 4 vCPUs, summing to 2.3 min.", "Its runs, timed or not, include those on the perfect crystal, and any on an element, but not those behind its hull of competing phases."]}}